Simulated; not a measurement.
{"formula": "Ba2PdAu", "space_group": "P2_1/m", "property": "relaxed structure and formation energy", "method": {"name": "r²SCAN", "program": "dft", "known_error": "On alloys and other crystals with few anions or none in our tests, it missed measured formation enthalpies by 0.05 eV per atom and volumes by 1.5% on average. Its competing phases and elements may have used any of our builds. Put on one zero, their energies agreed within 0.13 meV per atom in nine of ten, but about one magnetic run in fifty ended in another state."}, "notes": ["A learned potential took the relaxation's first steps, and DFT finished it. No distortion of lower symmetry was looked for, except any that an order of spins or orbitals brings, so the crystal may be unstable against one.", "The values with spin–orbit coupling rest on a further run, with no atom moved. All the others leave it out.", "The hull is built from a list of measured and predicted phases of these elements, in the same method. Most of those were relaxed by a learned potential and then loosely by DFT, which in a few left the potential's cell as it was.", "In our tests the cohesive energies of 22 transition metals missed by 0.4 eV per atom on average, and a compound carries its elements' errors in proportion.", "The states at the Fermi level are averaged over about 0.1 eV.", "A label such as Ba1 counts that element's sites, in the structure's order.", "The formation energy is relative to bcc Ba, fcc Pd (ferromagnetic in r²SCAN, unlike the real metal; the moments lower that metal by about 10 meV per Pd atom) and fcc Au."], "caution": "Some of these results are doubtful; see the notes after them.", "structure": {"cell": {"a": 6.463, "b": 4.766, "c": 8.946, "beta": 110.34}, "sites": [["Ba", "2e", 0.2253, 0.25, 0.4347], ["Ba", "2e", 0.2285, 0.25, 0.928], ["Pd", "2e", 0.6399, 0.25, 0.2852], ["Au", "2e", 0.6493, 0.25, 0.7876]], "relaxed_in": "r²SCAN", "before_relaxation": {"source": "a calculated one from the Open Quantum Materials Database", "space_group": "P2_1/m", "cell": {"a": 6.492, "b": 4.838, "c": 9, "beta": 110.51}, "sites": [["Ba", "2e", 0.2241, 0.25, 0.4341], ["Ba", "2e", 0.2278, 0.25, 0.9281], ["Pd", "2e", 0.6419, 0.25, 0.2851], ["Au", "2e", 0.6486, 0.25, 0.7872]]}}, "values": {"formation_energy_eV_per_atom": -0.693, "energy_above_hull_meV_per_atom": 0, "cohesive_energy_eV_per_atom": 3.59, "band_gap_eV": 0.0, "states_at_fermi_level_per_eV_per_atom": 0.61, "unenhanced_sommerfeld_coefficient_mJ_per_K2_per_mol_of_atoms": 1.44, "density_g_per_cm3": 7.43, "volume_Å3_per_atom": 32.3, "magnetic_order": "none", "formation_energy_with_spin_orbit_eV_per_atom": -0.687, "band_gap_with_spin_orbit_eV": 0.0, "states_at_fermi_level_with_spin_orbit_per_eV_per_atom": 0.62, "dimensions_of_bonding": 3, "is_polar": false, "nearest_neighbours_Å": {"Pd–Au": 2.96, "Ba–Pd": 3.34}, "neighbours": {"Ba1": "4 Pd (2 at 3.35, 1 at 3.39 and 1 at 3.55 Å), 3 Au at 3.38 Å and 6 Ba (2 at 4.09, 2 at 4.23 and 2 at 4.27 Å)", "Ba2": "3 Pd (2 at 3.34 and 1 at 3.37 Å), 4 Au (3 at 3.37 and 1 at 3.51 Å) and 7 Ba at 4.06 to 4.41 Å", "Pd": "2 Au at 2.96 Å (107° apart) and 7 Ba at 3.34 to 3.55 Å", "Au": "2 Pd at 2.96 Å (107° apart) and 7 Ba (3 at 3.37, 3 at 3.38 and 1 at 3.51 Å)"}, "lowest_mixture_of_other_formulas": [{"formula": "BaAu", "space_group": "Pnma", "share_of_atoms": 0.5, "formation_energy_eV_per_atom": -0.789, "structure_is_from": "the Materials Project"}, {"formula": "BaPd", "space_group": "P6_3/mmc", "share_of_atoms": 0.5, "formation_energy_eV_per_atom": -0.589, "structure_is_from": "the Materials Project"}], "energy_above_that_mixture_meV_per_atom": -4}, "notes_on_the_results": {"notes": ["Learned potentials relaxed some other structures of this formula and put them higher, and DFT didn't calculate them, so one may still be lower. The nearest is in space group Fm-3m, and is estimated to lie about 45 meV per atom higher.", "The relaxed crystal is itself among the listed phases, one from OQMD.", "No lower state came from starting with parallel or opposed spins."]}, "run_times": {"relaxation_and_ground_state": ["The learned potential PET-MAD, first guess at the structure, which DFT may not use (8 atoms): 11 s on 4 vCPUs (AMD EPYC).", "r²SCAN single point, 9 runs (8 atoms): from 12 s (120 k-points, light settings) to 38 s (120 k-points, spin-polarised, light settings) on 4 vCPUs (AMD EPYC), summing to 3.5 min.", "r²SCAN single point, 3 runs: from 11 s (8 atoms, 336 k-points) to 19 s (16 atoms, 70 k-points, spin-polarised, light settings) on 16 vCPUs (AMD EPYC), summing to 46 s.", "r²SCAN relaxation (8 atoms, 168 k-points, 5 steps): 17 s on 16 vCPUs (AMD EPYC).", "r²SCAN single point with band energies (8 atoms, 180 k-points, bands at 272 k-points): 13 s on 16 vCPUs (AMD EPYC).", "r²SCAN single point with density of states (8 atoms, 80 k-points, 640-point k-mesh for the density of states): 11 s on 16 vCPUs (AMD EPYC).", "r²SCAN+SOC single point with density of states (8 atoms, 80 k-points, 640-point k-mesh for the density of states): 43 s on 16 vCPUs (AMD EPYC).", "Together these used 49 vCPU-minutes."]}}